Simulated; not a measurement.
{"formula": "VFeSb", "space_group": "P-3m1", "property": "relaxed structure and formation energy", "method": {"name": "r²SCAN", "program": "dft", "known_error": "On magnetic metals in our tests, it missed measured formation enthalpies by 0.08 eV per atom and volumes by 2% on average. Its competing phases and elements may have used any of our builds. Put on one zero, their energies agreed within 0.13 meV per atom in nine of ten, but about one magnetic run in fifty ended in another state."}, "notes": ["A learned potential took the relaxation's first steps, and DFT finished it. No distortion of lower symmetry was looked for, except any that an order of spins or orbitals brings, so the crystal may be unstable against one.", "The hull is built from a list of measured and predicted phases of these elements, in the same method. Most of those were relaxed by a learned potential and then loosely by DFT, which in a few left the potential's cell as it was.", "In our tests the cohesive energies of 22 transition metals missed by 0.4 eV per atom on average, and a compound carries its elements' errors in proportion.", "The states at the Fermi level are averaged over about 0.1 eV.", "A label such as V1 counts that element's sites, in the structure's order.", "r²SCAN puts the magnetic metals Cr, Fe and Co too low in energy beside many of their compounds, so one that has been made can seem unstable, most of all where that element is among its competing phases. In our tests, the formation energies of CoSb, Co₂P, Zr₂Co, HfCo₂, FeGe, FeSi and Cr₃Si lay about 0.1 to 0.2 eV per atom above measured ones, but those of Pt's alloys with Cr or Fe (CrPt₃, FePt, FePt₃ and Fe₃Pt) lay about as far below.", "r²SCAN can give a metal moments that are too large, or that the real one lacks, and can choose the wrong order.", "r²SCAN's large moments on V made several metals' volumes over 5% too large in our tests."], "caution": "Some of these results are doubtful; see the notes after them.", "values": {"formation_energy_eV_per_atom": 0.051, "energy_above_hull_meV_per_atom": 242, "cohesive_energy_eV_per_atom": 3.91, "band_gap_eV": 0.0, "states_at_fermi_level_per_eV_per_atom": 0.28, "unenhanced_sommerfeld_coefficient_mJ_per_K2_per_mol_of_atoms": 0.66, "density_g_per_cm3": 7.83, "volume_Å3_per_atom": 16.16, "magnetic_order": "ferrimagnetic", "kind_of_order_is_decided_in_this_method": true, "net_moment_μB_per_formula_unit": 0.95, "formation_energy_with_spin_orbit_eV_per_atom": 0.054, "band_gap_with_spin_orbit_eV": 0.0, "states_at_fermi_level_with_spin_orbit_per_eV_per_atom": 0.28, "dimensions_of_bonding": 3, "is_polar": false, "nearest_neighbours_Å": {"Fe–Sb": 2.59, "V–Fe": 2.61, "V–Sb": 2.82}, "neighbours": {"V1": "6 Fe at 2.61 Å, 6 Sb at 2.99 Å and 2 V at 3.11 Å", "V2": "6 Sb at 2.82 Å, 2 V at 3.11 Å and 6 Fe at 3.30 Å", "Fe": "4 Sb (3 at 2.59 and 1 at 2.61 Å), 6 V (3 at 2.61 and 3 at 3.30 Å) and 3 Fe at 3.03 Å", "Sb": "4 Fe (3 at 2.59 and 1 at 2.61 Å) and 6 V (3 at 2.82 and 3 at 2.99 Å)"}, "shortest_distances_of_other_pairs_Å": {"Sb–Sb": 3.7}, "lowest_mixture_of_other_formulas": [{"formula": "VFe7", "space_group": "I4/mmm", "share_of_atoms": 0.381, "formation_energy_eV_per_atom": -0.08, "structure_is_from": "our own calculations"}, {"formula": "V3Sb4", "space_group": "C2/m", "share_of_atoms": 0.333, "formation_energy_eV_per_atom": -0.247, "structure_is_from": "Alexandria"}, {"formula": "VSb", "space_group": "Cmcm", "share_of_atoms": 0.286, "formation_energy_eV_per_atom": -0.275, "structure_is_from": "the Materials Project"}], "energy_above_that_mixture_meV_per_atom": 242}, "structure": {"cell": {"a": 4.242, "c": 6.221}, "sites": [["V", "1a", 0, 0, 0], ["V", "1b", 0, 0, 0.5], ["Fe", "2d", "1/3", "2/3", 0.1436], ["Sb", "2d", "1/3", "2/3", 0.7233]], "relaxed_in": "r²SCAN", "before_relaxation": {"source": "a calculated one from the Open Quantum Materials Database", "space_group": "P6_3/mmc", "cell": {"a": 4.386, "c": 5.266}, "sites": [["V", "2a", 0, 0, 0], ["Fe", "2c", "1/3", "2/3", 0.25], ["Sb", "2d", "1/3", "2/3", 0.75]]}}, "notes_on_the_results": {"notes": ["The values with spin–orbit coupling rest on a further run, with no atom moved and the spins started along c. All the others leave it out. The coupling's change in the states at the Fermi level is only rough, above all near a band's edge, since its tetrahedra aren't corrected for the bands' curvature.", "The crystal's relaxation moved far from the starting structure.", "The crystal's relaxation began in space group P6_3/mmc with 6 atoms in the primitive cell, and didn't keep that symmetry.", "The formation energy is relative to bcc V, ferromagnetic bcc Fe and rhombohedral Sb.", "Another structure of this formula, one from the Materials Project in space group F-43m, lies 176 meV per atom below the crystal. That structure has a formation energy of −0.125 eV per atom and 16.7 Å³ per atom, and is listed with 3 atoms in its primitive cell. On its own mesh of k-points, that structure's gap is zero in r²SCAN (a full calculation may find another magnetic order, and a gap that differs by about 1 eV).", "Its electrons could fill whole bands, but these overlap the next by at least 1.26 eV."]}, "run_times": {"relaxation_and_ground_state": ["r²SCAN single point, 21 runs: from 6 s (6 atoms, 108 k-points, spin-polarised) to 61 s (6 atoms, 972 k-points, spin-polarised) on 4 vCPUs, summing to 7.5 min.", "r²SCAN single point, 8 runs (spin-polarised): from 9 s (12 atoms, 224 k-points, light settings) to 44 s (24 atoms, 128 k-points, light settings) on 16 vCPUs (AMD EPYC), summing to 2.7 min.", "r²SCAN relaxation, 2 runs (6 atoms, 567 k-points, spin-polarised): 37 s (5 steps) and 2.5 min (14 steps) on 16 vCPUs (AMD EPYC).", "r²SCAN relaxation, 2 runs (6 atoms, spin-polarised): 99 s (567 k-points, 3 steps) and 6.6 min (486 k-points, 13 steps) on 4 vCPUs (Intel Xeon).", "r²SCAN single point, 8 runs (6 atoms, spin-polarised): from 16 s to 93 s (both of those: 448 k-points, light settings) on 4 vCPUs, summing to 5.2 min.", "r²SCAN single point (12 atoms, 224 k-points, spin-polarised, light settings): 2.2 min on 16 vCPUs (AMD EPYC).", "r²SCAN relaxation, 2 runs (12 atoms, spin-polarised): 19 s (224 k-points, 5 steps) and 47 s (288 k-points, 8 steps) on 16 vCPUs (AMD EPYC).", "r²SCAN relaxation, 3 runs (6 atoms, 450 k-points, spin-polarised): from 51 s (3 steps) to 63 s (8 steps) on 4 vCPUs (Intel Xeon), summing to 3.0 min.", "r²SCAN single point with band energies (6 atoms, 1,125 k-points, bands at 284 k-points, spin-polarised): 50 s on 4 vCPUs (Intel Xeon).", "r²SCAN single point with density of states (6 atoms, 240 k-points, 1,920-point k-mesh for the density of states, spin-polarised): 27 s on 4 vCPUs (Intel Xeon).", "r²SCAN+SOC single point with density of states (6 atoms, 240 k-points, 1,920-point k-mesh for the density of states): 9.2 min on 4 vCPUs (Intel Xeon).", "Together these used 4.7 vCPU-hours."]}}